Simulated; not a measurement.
{"formula": "TlUO3", "space_group": "Pm-3m", "property": "Bader charges", "method": {"name": "r²SCAN+U (U = 1 eV on uranium), with Bader's analysis of the density", "program": "our DFT code", "known_error": "In our tests on over 100 crystals, our DFT code's and VASP's mean charges of an element differed by 0.01 e in the median, and by about 0.3 e at most, in perchlorates, where our DFT code's match a calculation with all the electrons."}, "notes": ["A Bader charge is not an oxidation state: in a salt it's usually smaller, and in an alloy it also counts how the atoms share the space.", "Our own script averages the atoms' charges, and gives any maximum of the density on a bond between two like atoms of a non-metal or metalloid to those atoms.", "The values leave out spin–orbit coupling.", "The remaining notes are on the crystal's structure and ground state.", "The ground state's moments on uranium are the spins alone, without the orbital moments that spin–orbit coupling brings. The real moments on uranium, and their order, may be quite different, or they may vanish.", "In our tests on UO₂, CeO₂ and CeF₃, the gap in r²SCAN+U was about 1 to 3 eV too narrow (against the measured gaps in Chen and Kaltsoyannis, J. Phys. Chem. C 126, 11426, 2022; Lukens et al., Chemical Science, 2023; and Itoh et al., Journal of Luminescence, 2009).", "With spin–orbit coupling a gap in r²SCAN+U is usually too narrow, so it needn't be nearer the real one than the gap without.", "r²SCAN+U can choose the wrong magnetic order, or give one to a crystal that really has none."], "structure": {"cell": {"a": 4.334}, "sites": [["Tl", "1a", 0, 0, 0], ["U", "1b", 0.5, 0.5, 0.5], ["O", "3c", 0, 0.5, 0.5]], "relaxed_in": "r²SCAN+U (U = 1 eV on uranium)", "starting_structure": "a calculated one from the Materials Project"}, "values": {"mean_charges_e": {"Tl": 0.74, "U": 2.85, "O": -1.2}, "mean_basin_volumes_Å3": {"Tl": 25.0, "U": 15.1, "O": 13.7}}, "ground_state": {"method": "r²SCAN+U", "program": "our DFT code", "energy_above_hull_meV_per_atom": 0, "magnetic_order": "antiferromagnetic"}, "run_times": {"this_property": ["Our DFT code, r²SCAN+U single point with Bader charges (10 atoms, 6×6×6 k-mesh, spin-polarised): 68 s on 4 vCPUs (Intel Xeon)."]}}